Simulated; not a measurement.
{"material": "amorphous SiO₂/largely crystalline HfO₂ with an oxide layer of 75% Ga and 25% Al", "family": "dipole layers between amorphous silica and largely crystalline hafnia", "design": {"dopant": "Al", "codopant": "Ga", "share": 75}, "added_cations_1e14_per_cm2": {"Al": 1.81, "Ga": 5.44}, "method": "Learned potentials made this structure. NEP89 quenched the two films, and PET-MAD relaxed them, and then, with every mass set to 25 u, melted the middle of the stack at 5000 K, held it at 3200 K for 4.5 ps, cooled it to 1400 K in 9 ps and then to 100 K, and relaxed it. r²SCAN at 500 eV (PAW, Γ point, dipole correction) then relaxed it for up to 12 steps, towards 0.12 eV/Å. Atoms tagged 0 stayed where the potentials put them, and those tagged 2 moved as one body. The undoped stacks' and crystalline oxides' values were calculated beforehand in the DFT code, with the same PAW files. A threshold shift is the vacuum step of a blank, which is the same stack with a layer of HfO₂, less this stack's.", "check_against_measurements": "This method missed its check: for six elements, differences between mean shifts were 0.32 V off, where 0.25 was allowed and predicting no change gives 0.44. That supports a large change's direction, and not its size. The other quantities are unchecked. Measured with Al alone, in other stacks: +40 mV for each 10¹⁴/cm² (Suarez-Segovia et al., IEEE Electron Device Letters), and +0.12 V for 0.56 nm of its oxide (Zheng et al., IEEE Transactions on Electron Devices, 2022). No measured shift was compared for Ga.", "limits": "There is no silicon channel, gate metal or fixed charge, and the layer was put at the interface by hand. The potentials have no explicit long-range electrostatics. PET-MAD's energies favour large dipoles more than r²SCAN's do, so it probably exaggerates differences between layers. The slab's free faces can set its gap. The melt's height is fixed by an assumed volume for each oxide, which the added thickness mostly repeats.", "note": "This is one small glass. Its step scatters from glass to glass by 0.6 to 1.2 V, depending on the layer, so only the mean of many is a prediction. A state's shares are as the DFT code divides it among the atoms, and another division would give other shares.", "zero_of_the_shifts": "The blank only adds HfO₂ to HfO₂, which should shift nothing, yet its vacuum step lies 0.26 ± 0.05 V from that of the stack with no layer, for an unknown cause. So the zero of these shifts is unsure by about that much, and those from the blank were mostly more negative than the measured ones.", "threshold_shift_of_all_cells_V": {"mean": 0.098, "standard_error": 0.073, "cells": 128, "mean_from_the_stack_with_no_layer": 0.363}, "r2SCAN": {"vacuum_step_hafnia_less_silica_eV": -2.82, "slab_gap_eV": 3.428, "highest_filled_state_shares": {"O": 0.95, "Si": 0.03, "Hf": 0.01, "Ga": 0.01, "Al": 0.0}, "lowest_empty_state_shares": {"O": 0.43, "Si": 0.0, "Hf": 0.55, "Ga": 0.01, "Al": 0.0}, "threshold_shift_V": 1.869, "largest_force_left_eV_per_angstrom": 0.099, "dopants": {"Al": {"effective_coordination_number": 4.25, "oxygen_bond_angstrom": 1.829, "share_of_its_oxygens_on_Si": 0.22, "share_of_its_oxygens_on_Hf": 0.78}, "Ga": {"effective_coordination_number": 4.31, "oxygen_bond_angstrom": 1.89, "share_of_its_oxygens_on_Si": 0.33, "share_of_its_oxygens_on_Hf": 0.57}}, "Si_O_Si_bridges": 41, "oxygens_on_one_Si": 14, "O_O_bonds": 0}, "structure_from_the_learned_potentials": {"cell_angstrom": [10.5, 10.5, 28.0], "elements": "O O O O Si O O Si O O O Si O O Si O O Si O O O O O O O O O O Si O Si O Si O O Si O Si O O O O Si O Si O O Si O O Si Si Si O O Si O O O O O Si Si O Si Si O Si Si Si O O O O O O O O O O Hf Hf Hf Hf Hf O Hf O O Hf Hf O O O O O O O O Hf O O O Hf Hf O Hf O O Hf Hf O Hf O O Hf O O O O O O Hf O O Hf Hf Hf O O Hf Hf Hf O Hf O O O O O O O O O Ga O O O O Ga O Ga O Al O O Ga Ga O O Al O O Ga", "tags": "01000010101100001000110010110110011101110110101010101000111111100011011021212121222121112212122222112212122111122221211112211211211122221111122111111111111111111111", "positions_angstrom": [[1.927, 1.31, 7.406], [6.576, 6.752, 11.972], [3.949, 4.829, 5.635], [0.362, 1.265, 5.285], [1.901, 1.433, 5.773], [4.692, 8.739, 5.15], [1.946, 3.039, 16.125], [2.369, 4.428, 5.765], [1.053, 9.014, 11.744], [0.579, 6.617, 7.208], [0.755, 6.146, 11.733], [6.069, 9.297, 18.389], [9.398, 4.539, 6.986], [5.057, 4.369, 7.835], [8.849, 8.543, 5.83], [2.846, 0.21, 5.258], [0.011, 8.738, 14.168], [0.757, 1.27, 8.522], [10.086, 7.746, 5.109], [2.122, 8.178, 5.63], [8.965, 10.16, 12.428], [8.736, 5.615, 11.165], [7.41, 8.107, 5.197], [7.438, 3.297, 8.211], [5.551, 2.78, 9.922], [5.612, 6.641, 6.444], [4.764, 7.876, 9.284], [2.249, 8.028, 9.681], [5.364, 5.053, 6.404], [10.468, 3.665, 11.477], [6.081, 2.254, 11.352], [6.166, 9.104, 7.269], [8.04, 3.655, 6.734], [2.571, 4.0, 11.212], [0.06, 5.132, 9.304], [8.772, 8.429, 9.028], [9.86, 1.13, 7.718], [9.713, 10.09, 13.86], [4.973, 1.119, 11.775], [1.061, 2.414, 9.588], [2.357, 2.89, 5.211], [8.45, 9.9, 9.72], [7.342, 6.257, 10.67], [6.804, 4.389, 5.923], [1.385, 2.9, 11.114], [1.598, 4.3, 7.22], [3.987, 9.14, 11.431], [5.981, 8.136, 5.961], [7.522, 1.482, 11.145], [1.528, 5.65, 5.01], [5.142, 10.192, 11.052], [9.491, 1.085, 6.13], [6.129, 3.909, 8.961], [8.904, 10.156, 5.679], [3.611, 9.394, 7.456], [0.962, 7.053, 5.691], [6.164, 3.432, 12.42], [10.203, 8.045, 9.65], [7.655, 7.429, 9.594], [0.934, 10.362, 9.372], [6.488, 5.183, 9.849], [7.936, 10.411, 11.187], [3.63, 7.851, 10.463], [8.875, 8.168, 7.404], [4.966, 9.235, 8.348], [0.256, 5.11, 7.724], [3.638, 6.652, 11.588], [10.246, 5.165, 10.899], [3.306, 9.262, 5.857], [0.97, 8.933, 10.134], [5.167, 10.42, 9.42], [8.444, 2.309, 5.91], [2.517, 6.658, 22.928], [4.632, 8.942, 17.696], [2.513, 1.408, 22.931], [7.517, 2.717, 14.845], [6.015, 9.098, 22.987], [4.187, 0.966, 17.593], [4.262, 1.448, 20.977], [2.339, 8.004, 18.272], [9.515, 5.286, 21.457], [4.265, 2.701, 22.561], [0.766, 7.95, 22.558], [7.915, 6.977, 18.78], [7.764, 7.95, 22.558], [1.539, 3.812, 13.741], [0.717, 6.769, 18.767], [9.39, 0.413, 19.288], [7.764, 1.45, 20.976], [0.765, 2.7, 22.559], [1.861, 1.873, 14.076], [2.516, 9.098, 22.99], [2.506, 2.598, 19.297], [0.766, 4.172, 21.17], [0.761, 1.449, 20.975], [2.515, 3.849, 22.988], [9.514, 6.654, 22.929], [7.762, 6.7, 20.974], [4.074, 3.554, 17.423], [0.77, 1.301, 18.946], [6.013, 6.657, 22.928], [9.515, 3.846, 22.982], [5.869, 5.586, 19.361], [2.517, 0.036, 21.462], [9.266, 9.829, 17.179], [6.015, 1.408, 22.931], [6.015, 5.287, 21.458], [4.217, 5.146, 13.758], [9.495, 5.744, 19.347], [7.691, 1.865, 18.831], [1.985, 3.954, 17.925], [7.764, 9.423, 21.171], [6.015, 0.037, 21.461], [9.516, 9.094, 22.982], [6.016, 3.848, 22.985], [8.13, 4.436, 15.765], [4.263, 6.698, 20.972], [4.49, 6.134, 17.098], [2.439, 0.059, 19.303], [0.229, 3.05, 18.362], [7.7, 3.522, 17.652], [4.265, 4.171, 21.171], [4.264, 7.949, 22.559], [6.272, 0.206, 19.177], [4.087, 2.337, 14.462], [7.765, 2.701, 22.559], [2.782, 9.936, 17.385], [5.869, 4.44, 17.78], [4.265, 9.421, 21.172], [2.531, 5.578, 19.272], [0.621, 4.92, 15.152], [4.168, 7.079, 18.812], [9.516, 0.036, 21.459], [0.769, 9.423, 21.172], [2.515, 5.286, 21.458], [7.764, 4.173, 21.17], [7.433, 5.953, 17.213], [8.733, 10.256, 15.194], [9.83, 3.306, 15.689], [0.962, 5.608, 17.107], [9.713, 8.041, 18.217], [9.515, 1.404, 22.931], [0.764, 6.697, 20.974], [0.692, 10.416, 17.355], [3.664, 2.087, 16.212], [6.049, 8.018, 19.398], [1.714, 6.382, 14.026], [5.891, 2.795, 19.144], [5.05, 7.507, 14.494], [4.231, 1.998, 19.144], [8.45, 1.177, 17.098], [2.466, 5.207, 12.596], [9.363, 5.695, 14.869], [4.782, 6.042, 15.334], [10.41, 1.092, 14.217], [1.73, 1.667, 12.136], [5.405, 3.533, 14.023], [0.824, 7.641, 12.933], [2.627, 0.463, 15.599], [6.573, 9.586, 11.519], [8.92, 1.751, 15.343], [5.971, 4.651, 15.511], [7.43, 8.932, 17.591], [5.041, 6.791, 12.842]]}, "structure_after_r2SCAN": {"cell_angstrom": [10.5, 10.5, 28.0], "elements": "O O O O Si O O Si O O O Si O O Si O O Si O O O O O O O O O O Si O Si O Si O O Si O Si O O O O Si O Si O O Si O O Si Si Si O O Si O O O O O Si Si O Si Si O Si Si Si O O O O O O O O O O Hf Hf Hf Hf Hf O Hf O O Hf Hf O O O O O O O O Hf O O O Hf Hf O Hf O O Hf Hf O Hf O O Hf O O O O O O Hf O O Hf Hf Hf O O Hf Hf Hf O Hf O O O O O O O O O Ga O O O O Ga O Ga O Al O O Ga Ga O O Al O O Ga", "tags": "01000010101100001000110010110110011101110110101010101000111111100011011021212121222121112212122222112212122111122221211112211211211122221111122111111111111111111111", "positions_angstrom": [[1.927, 1.31, 7.406], [6.5, 6.785, 11.935], [3.949, 4.829, 5.635], [0.362, 1.265, 5.285], [1.901, 1.433, 5.773], [4.692, 8.739, 5.15], [1.652, 3.185, 15.978], [2.369, 4.428, 5.765], [1.059, 9.04, 11.776], [0.579, 6.617, 7.208], [0.685, 6.177, 11.762], [5.73, 9.436, 18.133], [9.398, 4.539, 6.986], [5.057, 4.369, 7.835], [8.849, 8.543, 5.83], [2.846, 0.21, 5.258], [-0.173, 8.856, 14.133], [0.757, 1.27, 8.522], [10.086, 7.746, 5.109], [2.122, 8.178, 5.63], [8.974, 10.192, 12.191], [8.694, 5.704, 11.187], [7.41, 8.107, 5.197], [7.438, 3.297, 8.211], [5.46, 2.754, 9.834], [5.612, 6.641, 6.444], [4.725, 7.873, 9.265], [2.176, 8.094, 9.645], [5.364, 5.053, 6.404], [10.366, 3.699, 11.395], [5.956, 2.274, 11.282], [6.166, 9.104, 7.269], [8.04, 3.655, 6.734], [2.482, 4.048, 11.123], [0.034, 5.216, 9.3], [8.706, 8.46, 9.0], [9.86, 1.13, 7.718], [9.548, 10.187, 13.687], [4.882, 1.126, 11.757], [0.991, 2.504, 9.489], [2.357, 2.89, 5.211], [8.298, 9.956, 9.575], [7.29, 6.282, 10.644], [6.804, 4.389, 5.923], [1.294, 2.968, 11.007], [1.598, 4.3, 7.22], [3.962, 9.105, 11.431], [5.981, 8.136, 5.961], [7.417, 1.531, 11.1], [1.528, 5.65, 5.01], [5.084, 10.194, 11.051], [9.491, 1.085, 6.13], [6.12, 3.897, 8.942], [8.904, 10.156, 5.679], [3.611, 9.394, 7.456], [0.962, 7.053, 5.691], [5.981, 3.502, 12.29], [10.11, 8.147, 9.726], [7.598, 7.445, 9.561], [0.916, 10.43, 9.448], [6.49, 5.146, 9.859], [7.846, 10.465, 11.052], [3.558, 7.871, 10.4], [8.875, 8.168, 7.404], [4.966, 9.235, 8.348], [0.256, 5.11, 7.724], [3.537, 6.649, 11.484], [10.179, 5.222, 10.875], [3.306, 9.262, 5.857], [0.919, 8.987, 10.165], [5.128, 10.417, 9.426], [8.444, 2.309, 5.91], [2.153, 6.835, 22.703], [4.288, 9.065, 17.459], [2.149, 1.586, 22.706], [7.183, 2.839, 14.64], [5.651, 9.275, 22.761], [3.833, 1.091, 17.44], [3.898, 1.625, 20.751], [1.997, 8.135, 18.043], [9.152, 5.464, 21.231], [3.901, 2.879, 22.335], [0.402, 8.127, 22.333], [7.584, 7.148, 18.559], [7.4, 8.128, 22.333], [1.342, 3.906, 13.596], [0.373, 6.929, 18.54], [9.039, 0.573, 19.086], [7.4, 1.628, 20.75], [0.401, 2.877, 22.334], [1.646, 1.964, 13.913], [2.152, 9.276, 22.765], [2.14, 2.729, 19.119], [0.403, 4.349, 20.945], [0.397, 1.627, 20.749], [2.151, 4.027, 22.763], [9.15, 6.832, 22.703], [7.398, 6.878, 20.748], [3.756, 3.671, 17.314], [0.406, 1.443, 18.713], [5.649, 6.834, 22.703], [9.151, 4.023, 22.756], [5.516, 5.744, 19.145], [2.153, 0.214, 21.236], [8.943, 9.921, 16.858], [5.651, 1.586, 22.706], [5.651, 5.464, 21.232], [4.015, 5.188, 13.617], [9.144, 5.917, 19.142], [7.372, 1.962, 18.59], [1.638, 4.102, 17.764], [7.401, 9.601, 20.945], [5.651, 0.214, 21.235], [9.152, 9.272, 22.756], [5.652, 4.026, 22.76], [7.86, 4.579, 15.567], [3.899, 6.876, 20.746], [4.151, 6.229, 16.892], [2.059, 0.19, 19.094], [-0.129, 3.206, 18.161], [7.402, 3.628, 17.445], [3.901, 4.349, 20.946], [3.901, 8.126, 22.333], [5.947, 0.336, 18.93], [3.852, 2.436, 14.34], [7.401, 2.879, 22.334], [2.434, 10.058, 17.188], [5.577, 4.559, 17.59], [3.901, 9.599, 20.946], [2.183, 5.735, 19.074], [0.372, 5.018, 14.97], [3.838, 7.212, 18.577], [9.153, 0.214, 21.233], [0.405, 9.6, 20.947], [2.151, 5.464, 21.233], [7.4, 4.35, 20.944], [7.15, 6.075, 17.026], [8.416, 10.38, 14.892], [9.508, 3.402, 15.464], [0.602, 5.724, 16.934], [9.375, 8.184, 17.971], [9.151, 1.582, 22.706], [0.4, 6.875, 20.749], [0.336, 10.556, 17.129], [3.362, 2.224, 16.065], [5.712, 8.174, 19.161], [1.582, 6.483, 14.073], [5.592, 2.926, 18.949], [4.871, 7.572, 14.364], [3.893, 2.203, 18.927], [8.14, 1.268, 16.841], [2.37, 5.258, 12.503], [9.122, 5.815, 14.671], [4.481, 6.106, 15.143], [10.182, 1.199, 14.061], [1.605, 1.703, 12.002], [5.26, 3.535, 13.913], [0.726, 7.709, 12.958], [2.322, 0.587, 15.424], [6.531, 9.624, 11.508], [8.608, 1.864, 15.095], [5.697, 4.738, 15.392], [7.098, 9.077, 17.343], [4.929, 6.893, 12.71]]}, "run_times": ["melt and quench of 2 cells with the learned potential PET-MAD, 64 runs (164 atoms): 2,758 to 4,999 s each on 4 vCPUs (AMD EPYC, Intel Xeon).", "r²SCAN relaxation, 128 runs (164 atoms): 114 to 558 s each on 16 vCPUs (AMD EPYC, Intel Xeon).", "HSE06 single point, 4 runs (164 atoms): 427 to 525 s each on 16 vCPUs (AMD EPYC)."]}